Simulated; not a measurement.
{"formula": "Sr2Ir2Ga", "space_group": "C2/c", "property": "electric field gradients and quadrupole couplings", "method": {"name": "r²SCAN", "program": "dft", "known_error": "These runs use's own PAW data, which differ from the ground state's."}, "notes": ["The gradients are for atoms at rest. Vzz is the tensor's principal value of largest size. A coupling is the size of eQVzz/h, for the isotope's tabulated quadrupole moment Q (Stone, IAEA, INDC(NDS)-0833, 2021).", "Spin–orbit coupling is left out, which can move the gradients at and beside Ir. In our tests it moved some heavy elements' by next to nothing, and Bi's in Bi₂Se₃ by over half."], "caution": "Some of these results are doubtful; see the notes after them.", "structure": {"cell": {"a": 10.042, "b": 6.056, "c": 7.723, "beta": 101.36}, "sites": [["Sr", "8f", 0.1466, 0.1382, 0.1402], ["Ir", "8f", 0.1391, 0.3521, 0.5098], ["Ga", "4e", 0, 0.5756, 0.25]], "relaxed_in": "r²SCAN", "starting_structure": "a calculated one from the Open Quantum Materials Database"}, "values": {"sites": {"Sr": {"Vzz_1e21_V_per_m2": 9.68, "asymmetry": 0.81, "isotope": "87Sr", "quadrupole_coupling_size_MHz": 71.4, "highest_NQR_line_MHz": 11.2}, "Ir": {"Vzz_1e21_V_per_m2": -25.0, "asymmetry": 0.39, "Vzz_axis": "towards a neighbouring Ir", "isotope": "191Ir", "quadrupole_coupling_size_MHz": 493, "highest_NQR_line_MHz": 252}, "Ga": {"Vzz_1e21_V_per_m2": -8.75, "asymmetry": 0.71, "isotope": "69Ga", "quadrupole_coupling_size_MHz": 36.2, "highest_NQR_line_MHz": 19.6}}}, "ground_state": {"method": "r²SCAN", "program": "dft", "energy_above_hull_meV_per_atom": 7, "magnetic_order": "none"}, "notes_on_the_results": {"notes": ["By Löwdin's projections in the DFT code, Ir's d orbitals hold 8.17 electrons, and dxy + dx²−y² − (dxz + dyz)/2 − dz² is +0.28, with z along the axis of Vzz. These counts move charge from anions to cations, so they compare only between sites with like neighbours, and to about 0.03 electron. A positive imbalance makes Vzz more positive, but uneven p orbitals, which aren't counted, often outweigh it.", "The gradient at Ir is less sure than the known error says.", "At Sr and Ga, a coarser mesh of k-points may change the gradient by up to a quarter, or by 0.04 × 10²¹ V/m² where it is small.", "Where the asymmetry is near 1, Vzz's sign and axis say little."]}, "run_times": {"this_property": ["r²SCAN single point with electric field gradients (10 atoms, 1,764 k-points): 41 s on 16 vCPUs (Intel Xeon).", "r²SCAN single point with electric field gradients on a coarser k-mesh as a check (10 atoms, 847 k-points): 2.3 min on 4 vCPUs (Intel Xeon).", "r²SCAN single point (10 atoms, 405 k-points): 17 s on 16 vCPUs (AMD EPYC).", "Together these used 25 vCPU-minutes."]}}